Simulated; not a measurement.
{"formula": "Sc2Pt4AlSi3", "space_group": "P-4m2", "property": "relaxed structure and formation energy", "method": {"name": "r²SCAN", "program": "dft", "known_error": "On alloys and other crystals with few anions or none in our tests, it missed measured formation enthalpies by 0.05 eV per atom and volumes by 1.5% on average. Its competing phases and elements may have used any of our builds. Put on one zero, their energies agreed within 0.13 meV per atom in nine of ten, but about one magnetic run in fifty ended in another state."}, "notes": ["A learned potential took the relaxation's first steps, and DFT finished it. No distortion of lower symmetry was looked for, except any that an order of spins or orbitals brings, so the crystal may be unstable against one.", "The values with spin–orbit coupling rest on a further run, with no atom moved. All the others leave it out.", "The hull is built from a list of measured and predicted phases of these elements, in the same method. Most of those were relaxed by a learned potential and then loosely by DFT, which in a few left the potential's cell as it was.", "In our tests the cohesive energies of 22 transition metals missed by 0.4 eV per atom on average, and a compound carries its elements' errors in proportion.", "The states at the Fermi level are averaged over about 0.1 eV.", "A label such as Pt1 counts that element's sites, in the structure's order.", "The formation energy is relative to hcp Sc (ferromagnetic in r²SCAN, unlike the real metal; the moments lower that metal by about 40 meV per Sc atom), fcc Pt, fcc Al and diamond Si.", "Our list of phases has no other structure of this formula, so none was compared."], "structure": {"cell": {"a": 3.931, "c": 10.585}, "sites": [["Sc", "2g", 0, 0.5, 0.2411], ["Pt", "1a", 0, 0, 0], ["Pt", "1b", 0.5, 0.5, 0], ["Pt", "2g", 0, 0.5, 0.6421], ["Al", "1c", 0.5, 0.5, 0.5], ["Si", "1d", 0, 0, 0.5], ["Si", "2g", 0, 0.5, 0.8599]], "relaxed_in": "r²SCAN", "before_relaxation": {"source": "a calculated one from the Alexandria database", "space_group": "P-4m2", "cell": {"a": 3.963, "c": 10.604}, "sites": [["Sc", "2g", 0, 0.5, 0.2402], ["Pt", "1a", 0, 0, 0], ["Pt", "1b", 0.5, 0.5, 0], ["Pt", "2g", 0, 0.5, 0.6416], ["Al", "1c", 0.5, 0.5, 0.5], ["Si", "1d", 0, 0, 0.5], ["Si", "2g", 0, 0.5, 0.86]]}}, "values": {"formation_energy_eV_per_atom": -1.075, "energy_above_hull_meV_per_atom": 67, "cohesive_energy_eV_per_atom": 5.91, "band_gap_eV": 0.0, "states_at_fermi_level_per_eV_per_atom": 0.5, "unenhanced_sommerfeld_coefficient_mJ_per_K2_per_mol_of_atoms": 1.17, "density_g_per_cm3": 9.96, "volume_Å3_per_atom": 16.36, "magnetic_order": "none", "formation_energy_with_spin_orbit_eV_per_atom": -1.068, "band_gap_with_spin_orbit_eV": 0.0, "states_at_fermi_level_with_spin_orbit_per_eV_per_atom": 0.48, "dimensions_of_bonding": 3, "is_polar": false, "nearest_neighbours_Å": {"Pt–Si": 2.31, "Pt–Al": 2.47, "Sc–Si": 2.98}, "neighbours": {"Sc": "6 Si (4 at 2.98 and 2 at 3.37 Å), 8 Pt (4 at 3.04 and 4 at 3.22 Å) and 2 Al at 3.37 Å", "Pt1 and Pt2": "4 Si at 2.46 Å, 4 Pt at 2.78 Å and 4 Sc at 3.22 Å [distorted cuboctahedron]", "Pt3": "3 Si (1 at 2.31 and 2 at 2.47 Å), 2 Al at 2.47 Å and 4 Sc at 3.04 Å", "Al": "4 Pt at 2.47 Å, 4 Si at 2.78 Å and 4 Sc at 3.37 Å [distorted cuboctahedron]", "Si1": "4 Pt at 2.47 Å, 4 Al at 2.78 Å and 4 Sc at 3.37 Å [distorted cuboctahedron]", "Si2": "5 Pt (1 at 2.31 and 4 at 2.46 Å) and 4 Sc at 2.98 Å"}, "shortest_distances_of_other_pairs_Å": {"Sc–Sc": 3.93, "Al–Al": 3.93, "Si–Si": 3.93}, "lowest_mixture_of_other_formulas": [{"formula": "Sc5Pt9Si7", "space_group": "P-6", "share_of_atoms": 0.63, "formation_energy_eV_per_atom": -1.187, "structure_is_from": "the Materials Project"}, {"formula": "ScPtSi", "space_group": "Pnma", "share_of_atoms": 0.15, "formation_energy_eV_per_atom": -1.272, "structure_is_from": "the Materials Project"}, {"formula": "PtAlSi", "space_group": "F-43m", "share_of_atoms": 0.12, "formation_energy_eV_per_atom": -0.796, "structure_is_from": "Alexandria"}, {"formula": "Pt2Al3", "space_group": "P-3m1", "share_of_atoms": 0.1, "formation_energy_eV_per_atom": -1.083, "structure_is_from": "the Materials Project"}], "energy_above_that_mixture_meV_per_atom": 67}, "notes_on_the_results": {"notes": ["No lower state came from starting with parallel or opposed spins."]}, "run_times": {"relaxation_and_ground_state": ["The learned potential PET-MAD, first guess at the structure, which DFT may not use (10 atoms): 13 s on 4 vCPUs (AMD EPYC).", "r²SCAN single point, 11 runs: from 8 s (10 atoms, 196 k-points, light settings) to 42 s (20 atoms, 98 k-points, spin-polarised, light settings) on 4 vCPUs (AMD EPYC), summing to 3.5 min.", "r²SCAN single point, 2 runs (20 atoms, spin-polarised, light settings): 16 s (100 k-points) and 23 s (128 k-points) on 16 vCPUs (AMD EPYC).", "r²SCAN relaxation (10 atoms, 256 k-points, 5 steps): 10 s on 16 vCPUs (Intel Xeon).", "r²SCAN single point with band energies (10 atoms, 294 k-points, bands at 149 k-points): 11 s on 16 vCPUs (AMD EPYC).", "r²SCAN single point with density of states (10 atoms, 128 k-points, 1,024-point k-mesh for the density of states): 22 s on 4 vCPUs (Intel Xeon).", "r²SCAN+SOC single point with density of states (10 atoms, 128 k-points, 1,024-point k-mesh for the density of states): 27 s on 16 vCPUs (AMD EPYC).", "Together these used 40 vCPU-minutes."]}}